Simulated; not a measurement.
{"formula": "Sr2YIrO6", "space_group": "Fm-3m", "property": "magnetic moments under pressure", "method": {"name": "r²SCAN, from cells of slightly less and more volume with the shape and atoms relaxed, at 0 K", "program": "dft", "known_error": "In our tests of r²SCAN on three strongly magnetic metals, the net moment's fall with pressure was within 12% of the measured one in two of them, but three times too small in YFe₂, and in 29 crystals whose d ln m/d ln V was 1 or more, another meta-GGA found no magnetic order in half, and typically differed by a factor of two in the rest."}, "notes": ["The values leave out spin–orbit coupling.", "The remaining notes are on the crystal's structure and ground state.", "Without a U, r²SCAN can turn an insulating oxide or halide with moments into a metal.", "The magnetic orders were compared without spin–orbit coupling, which is strong on Ir, and can change which is lowest.", "r²SCAN can give a metal moments that are too large, or that the real one lacks, and can choose the wrong order."], "caution": "The crystal's structure or ground state is in some doubt; see the notes after the results.", "values": {"log_moment_slope_with_log_volume": 0.06, "hydrostatic_bulk_modulus_GPa": 156}, "structure": {"cell": {"a": 8.234}, "sites": [["Sr", "8c", 0.25, 0.25, 0.25], ["Y", "4a", 0, 0, 0], ["Ir", "4b", 0.5, 0.5, 0.5], ["O", "24e", 0.2641, 0, 0]], "relaxed_in": "r²SCAN", "starting_structure": "a calculated one from the Open Quantum Materials Database"}, "ground_state": {"method": "r²SCAN", "program": "dft", "energy_above_hull_meV_per_atom": 33, "magnetic_order": "ferromagnetic"}, "notes_on_the_results": {"notes": ["With 2% less and more volume (steps of 0.02 in ln V), and the shape and atoms relaxed, in the same magnetic order, the pressure changes by +3.27 and −2.99 GPa, which is a bulk modulus of 156 GPa.", "The integral of the spin density's size, which is 0.21 μB per atom, changes by −0.13% when squeezed and by +0.13% when stretched, so d ln m/d ln V is 0.06. The net moment doesn't change.", "The remaining notes are on the crystal's structure and ground state.", "The crystal lies 33 meV per atom above another structure of this formula, one from the Materials Project in space group P2_1/c.", "The Ir ions lie on a symmetry axis and, by a rough count from the net moment, may have their d level partly filled. Uniform strains that split it led to no clearly lower state, but no run started from a Jahn–Teller distortion that alternates from ion to ion. So r²SCAN could have missed a gap that needs such a distortion, or an order of the orbitals or charges.", "Spin–orbit coupling takes the ground state's density of states at the Fermi level from 0.28 to 0.22 per eV per atom.", "By the formula's charges, its Ir has four 5d electrons, and in an octahedron spin–orbit coupling usually leaves such an ion with no moment (J = 0). So the real crystal may well have no moments on Ir, and no order of them. In our tests K₂OsBr₆ and Ba₂YIrO₆ kept their moments even with the coupling, though both are really non-magnetic (Warzanowski et al., doi:10.1103/PhysRevB.108.125120, 2023; and Hammerath et al., arXiv:1707.06027, 2017)."]}, "run_times": {"this_property": ["r²SCAN relaxation in a fixed cell, 3 runs (10 atoms, 9×9×9 k-mesh, spin-polarised): from 8 s (1 step) to 15 s (3 steps) on 16 vCPUs (Intel Xeon), summing to 36 s."]}}